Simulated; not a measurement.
{"series": "The B–Ru system: Hall coefficients", "what_changes": "the structure, and the share of Ru where the formulas differ", "about": "These values are gathered from the members' own records, and the series may have further members that aren't given here. A pair of members is compared in the methods that have both. The methods disagree on it if two put it in opposite orders, each by more than any stated margin, and it's otherwise too close to tell if one is within that margin. Signs are counted likewise. A percentage is null where the mean size is within the margin. Agreement between methods doesn't show that they're right.", "quantities": [{"quantity": "the mean weak-field Hall coefficient at 295 K, for equal mean free paths, in 1e-10 m³/C", "methods_and_checks": ["Plane-wave PAW DFT, on perfect crystals at zero pressure, some of which may really be disordered, or stable only at another pressure or temperature. The main method is r²SCAN. Every method takes the main one's 0 K lattice. The transport is semiclassical, and the scattering isn't calculated: all states are assumed to have equal paths. The mean is a third of the Hall tensor's trace, and is negative for electrons. Our Hall coefficients missed their lab check, which was fixed beforehand for equal paths. In 15 nonmagnetic compounds at room temperature, two of them silicides and none an aluminide, the main method's differed from the measured ones by a median 59%, with one sign wrong, and 5 of 14 elements' signs were wrong too. For equal times the compounds' differed by 57%, with no sign wrong. With the phonons' own scattering they differed by 39%, with no sign wrong, in the 14 that gave a value. Most of the measurements are of films or were read off figures, and three doubtful ones were left out. Other studies of three of our worst misses, which we looked for only afterwards, differ from those used by up to tenfold and lie nearer to ours, so these figures may overstate our errors up to twofold."], "members": [{"member": "RuB2 (Pmmn)", "note": "For a field along at least one axis, the Hall coefficient's sign depends on the scattering. In r²SCAN its bands' parts of the mean Hall coefficient for equal paths nearly cancel, so unequal scattering could change even its sign.", "r²SCAN": 0.244, "PBEsol": -0.138, "LAK": 0.575, "HSE06": 1.54, "r²SCAN with spin–orbit coupling": 0.289}, {"member": "Ru2B3 (P6_3/mmc)", "note": "In HSE06 the program warned of a possible lower state, with a gap or unpaired spins, though true metals can get that warning too. None was searched for. For a field along at least one axis, the Hall coefficient's sign depends on the scattering.", "r²SCAN": 2.19, "PBEsol": 2.22, "LAK": 2.16, "HSE06": 2.15, "r²SCAN with spin–orbit coupling": 2.21}, {"member": "Ru7B3 (P6_3mc)", "note": "In HSE06 the program warned of a possible lower state, with a gap or unpaired spins, though true metals can get that warning too. None was searched for.", "r²SCAN": 2.45, "PBEsol": 2.18, "LAK": 2.27, "HSE06": 1.77, "r²SCAN with spin–orbit coupling": 2.33}], "agreement": {"margin": 0.05, "all methods": {"on_each_member's_sign": {"agree": 2, "disagree": 1}, "on_each_pair's_order": {"agree": 2, "disagree": 1}}, "PBEsol against r²SCAN": {"on_each_member's_sign": {"agree": 2, "disagree": 1}, "on_each_pair's_order": {"agree": 2, "disagree": 0, "too_close_to_tell": 1}, "mean_difference": -0.207, "mean_absolute_difference_as_percent_of_the_mean_size": 14.0, "mean_absolute_difference_in_changes_between_members_as_percent_of_their_mean_size": 18.7}, "LAK against r²SCAN": {"on_each_member's_sign": {"agree": 3, "disagree": 0}, "on_each_pair's_order": {"agree": 3, "disagree": 0}, "mean_difference": 0.0403, "mean_absolute_difference_as_percent_of_the_mean_size": 11.1, "mean_absolute_difference_in_changes_between_members_as_percent_of_their_mean_size": 23.2}, "HSE06 against r²SCAN": {"on_each_member's_sign": {"agree": 3, "disagree": 0}, "on_each_pair's_order": {"agree": 2, "disagree": 1}, "mean_difference": 0.192, "mean_absolute_difference_as_percent_of_the_mean_size": 41.3, "mean_absolute_difference_in_changes_between_members_as_percent_of_their_mean_size": 89.6}, "r²SCAN with spin–orbit coupling against r²SCAN": {"on_each_member's_sign": {"agree": 3, "disagree": 0}, "on_each_pair's_order": {"agree": 3, "disagree": 0}, "mean_difference": -0.0183, "mean_absolute_difference_as_percent_of_the_mean_size": 3.8, "mean_absolute_difference_in_changes_between_members_as_percent_of_their_mean_size": 7.5}}}, {"quantity": "the mean weak-field Hall coefficient at 295 K, for equal relaxation times, in 1e-10 m³/C", "methods_and_checks": ["Plane-wave PAW DFT, on perfect crystals at zero pressure, some of which may really be disordered, or stable only at another pressure or temperature. The main method is r²SCAN. Every method takes the main one's 0 K lattice. The transport is semiclassical, and the scattering isn't calculated: all states are assumed to have equal times. The mean is a third of the Hall tensor's trace, and is negative for electrons. Our Hall coefficients missed their lab check, which was fixed beforehand for equal paths. In 15 nonmagnetic compounds at room temperature, two of them silicides and none an aluminide, the main method's differed from the measured ones by a median 59%, with one sign wrong, and 5 of 14 elements' signs were wrong too. For equal times the compounds' differed by 57%, with no sign wrong. With the phonons' own scattering they differed by 39%, with no sign wrong, in the 14 that gave a value. Most of the measurements are of films or were read off figures, and three doubtful ones were left out. Other studies of three of our worst misses, which we looked for only afterwards, differ from those used by up to tenfold and lie nearer to ours, so these figures may overstate our errors up to twofold."], "members": [{"member": "RuB2 (Pmmn)", "note": "For a field along at least one axis, the Hall coefficient's sign depends on the scattering. In r²SCAN its bands' parts of the mean Hall coefficient for equal paths nearly cancel, so unequal scattering could change even its sign.", "r²SCAN": 3.29, "PBEsol": 3.35, "LAK": 3.16, "HSE06": 3.47, "r²SCAN with spin–orbit coupling": 3.52}, {"member": "Ru2B3 (P6_3/mmc)", "note": "In HSE06 the program warned of a possible lower state, with a gap or unpaired spins, though true metals can get that warning too. None was searched for. For a field along at least one axis, the Hall coefficient's sign depends on the scattering.", "r²SCAN": 2.54, "PBEsol": 2.52, "LAK": 2.56, "HSE06": 2.5, "r²SCAN with spin–orbit coupling": 2.55}, {"member": "Ru7B3 (P6_3mc)", "note": "In HSE06 the program warned of a possible lower state, with a gap or unpaired spins, though true metals can get that warning too. None was searched for.", "r²SCAN": 5.73, "PBEsol": 5.52, "LAK": 5.95, "HSE06": 4.11, "r²SCAN with spin–orbit coupling": 6.04}], "agreement": {"margin": 0.05, "all methods": {"on_each_member's_sign": {"agree": 3, "disagree": 0}, "on_each_pair's_order": {"agree": 3, "disagree": 0}}, "PBEsol against r²SCAN": {"on_each_member's_sign": {"agree": 3, "disagree": 0}, "on_each_pair's_order": {"agree": 3, "disagree": 0}, "mean_difference": -0.0567, "mean_absolute_difference_as_percent_of_the_mean_size": 2.5, "mean_absolute_difference_in_changes_between_members_as_percent_of_their_mean_size": 8.5}, "LAK against r²SCAN": {"on_each_member's_sign": {"agree": 3, "disagree": 0}, "on_each_pair's_order": {"agree": 3, "disagree": 0}, "mean_difference": 0.0367, "mean_absolute_difference_as_percent_of_the_mean_size": 3.2, "mean_absolute_difference_in_changes_between_members_as_percent_of_their_mean_size": 11.0}, "HSE06 against r²SCAN": {"on_each_member's_sign": {"agree": 3, "disagree": 0}, "on_each_pair's_order": {"agree": 3, "disagree": 0}, "mean_difference": -0.493, "mean_absolute_difference_as_percent_of_the_mean_size": 15.9, "mean_absolute_difference_in_changes_between_members_as_percent_of_their_mean_size": 56.4}, "r²SCAN with spin–orbit coupling against r²SCAN": {"on_each_member's_sign": {"agree": 3, "disagree": 0}, "on_each_pair's_order": {"agree": 3, "disagree": 0}, "mean_difference": 0.183, "mean_absolute_difference_as_percent_of_the_mean_size": 4.8, "mean_absolute_difference_in_changes_between_members_as_percent_of_their_mean_size": 9.4}}}, {"quantity": "the transverse magnetoresistance at 295 K, in 10 T and for a path of 10 nm, in %", "methods_and_checks": ["Plane-wave PAW DFT, on perfect crystals at zero pressure, some of which may really be disordered, or stable only at another pressure or temperature. The main method is r²SCAN. Every method takes the main one's 0 K lattice. The transport is semiclassical, and the scattering isn't calculated: all states are assumed to have equal paths. It's a mean over three axes at right angles, and has no lab check."], "members": [{"member": "RuB2 (Pmmn)", "r²SCAN": 0.54, "PBEsol": 0.58, "LAK": 0.49, "HSE06": 0.42, "r²SCAN with spin–orbit coupling": 0.56}, {"member": "Ru2B3 (P6_3/mmc)", "note": "In HSE06 the program warned of a possible lower state, with a gap or unpaired spins, though true metals can get that warning too. None was searched for.", "r²SCAN": 0.29, "PBEsol": 0.29, "LAK": 0.31, "HSE06": 0.29, "r²SCAN with spin–orbit coupling": 0.31}, {"member": "Ru7B3 (P6_3mc)", "note": "In HSE06 the program warned of a possible lower state, with a gap or unpaired spins, though true metals can get that warning too. None was searched for.", "r²SCAN": 4.0, "PBEsol": 4.0, "LAK": 3.8, "HSE06": 3.4, "r²SCAN with spin–orbit coupling": 4.1}], "agreement": {"margin": 0.01, "all methods": {"on_each_member's_sign": {"agree": 3, "disagree": 0}, "on_each_pair's_order": {"agree": 3, "disagree": 0}}, "PBEsol against r²SCAN": {"on_each_member's_sign": {"agree": 3, "disagree": 0}, "on_each_pair's_order": {"agree": 3, "disagree": 0}, "mean_difference": 0.0133, "mean_absolute_difference_as_percent_of_the_mean_size": 0.8, "mean_absolute_difference_in_changes_between_members_as_percent_of_their_mean_size": 1.1}, "LAK against r²SCAN": {"on_each_member's_sign": {"agree": 3, "disagree": 0}, "on_each_pair's_order": {"agree": 3, "disagree": 0}, "mean_difference": -0.0767, "mean_absolute_difference_as_percent_of_the_mean_size": 5.6, "mean_absolute_difference_in_changes_between_members_as_percent_of_their_mean_size": 5.9}, "HSE06 against r²SCAN": {"on_each_member's_sign": {"agree": 3, "disagree": 0}, "on_each_pair's_order": {"agree": 3, "disagree": 0}, "mean_difference": -0.24, "mean_absolute_difference_as_percent_of_the_mean_size": 14.9, "mean_absolute_difference_in_changes_between_members_as_percent_of_their_mean_size": 16.2}, "r²SCAN with spin–orbit coupling against r²SCAN": {"on_each_member's_sign": {"agree": 3, "disagree": 0}, "on_each_pair's_order": {"agree": 3, "disagree": 0}, "mean_difference": 0.0467, "mean_absolute_difference_as_percent_of_the_mean_size": 2.9, "mean_absolute_difference_in_changes_between_members_as_percent_of_their_mean_size": 2.2}}}]}